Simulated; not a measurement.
{"formula": "CuInS2", "space_group": "Pnma", "property": "refractive index and optical absorption", "method": {"name": "r²SCAN by independent particles, moved to HSE06's gap, without excitons, local fields, phonons or spin–orbit coupling", "program": "dft", "known_error": "In our tests on 54 crystals with direct gaps over 1.2 eV, it missed the refractive index measured below the gap by 3% on average, while Abbe numbers were about a quarter too high, and absorption near the edge was often only half the measured."}, "notes": ["The onsets share the error of HSE06's gap. In our tests on 80 compounds of Cu or Ag, HSE06 missed the measured gap by 0.35 eV on average, and was usually too narrow.", "The remaining notes are on the crystal's structure and ground state.", "r²SCAN puts Cu's and Ag's filled d levels too high, so such a compound's gap is typically 0.6 to 1.1 eV too narrow, and can close."], "caution": "Some of these results are doubtful; see the notes after them.", "values": {"refractive_index_at_long_wavelengths": 3.04, "electronic_permittivity": 9.24, "refractive_index_at_589_nm": 3.65, "refractive_index_at_589_nm_by_polarisation": {"along a": 3.41, "along b": 3.48, "along c": 4.03}, "birefringence_at_long_wavelengths": 0.238, "birefringence_at_589_nm": 0.619, "abbe_number": null, "onset_of_direct_absorption_at_1_per_μm_eV": 1.43, "onset_above_band_gap_eV": 0.14, "onset_of_direct_absorption_at_10_per_μm_eV": 2.14, "direct_absorption_at_589_nm_per_μm": 9.0, "efficiency_of_an_ideal_solar_cell_0.5_μm_thick_by_direct_absorption_percent": 29.4}, "measured": ["Measured on CuInS2 (chalcopyrite, I-42d): electronic permittivity 6.3 (from refractive index squared).", "Measured on CuInS2 (I-42d): electronic permittivity 6.3 (298 K, from refractive index squared).", "Measured on CuInS2 (chalcopyrite, I-42d): refractive index 2.6.", "Measured on CuInS2 (I-42d): refractive index 2.602 (at 2000 nm, in the basal plane).", "Measured on CuInS2 (I-42d): refractive index 2.5918 (at 2000 nm, along c).", "Measured on CuInS2 (I-42d): refractive index 2.7907 (at 900 nm, in the basal plane).", "Measured on CuInS2 (I-42d): refractive index 2.5225 (at 10000 nm, along c).", "Measured on CuInS2 (I-42d): refractive index 2.5366 (at 10000 nm, in the basal plane).", "Measured on CuInS2 (I-42d): size of the birefringence 0.0082 (ne < no)."], "structure": {"cell": {"a": 12.884, "b": 3.835, "c": 6.325}, "sites": [["Cu", "4c", 0.0583, 0.25, 0.0708], ["In", "4c", 0.3599, 0.25, 0.0218], ["S", "4c", 0.0353, 0.25, 0.7269], ["S", "4c", 0.2008, 0.25, 0.2727]], "relaxed_in": "r²SCAN", "starting_structure": "a calculated one from the Open Quantum Materials Database"}, "ground_state": {"method": "r²SCAN", "program": "dft", "energy_above_hull_meV_per_atom": 66, "magnetic_order": "none"}, "notes_on_the_results": {"notes": ["Every transition is moved up by 0.61 eV, which makes the least direct gap 1.29 eV, as in HSE06. That is also its band gap.", "The transition across r²SCAN's least direct gap, at Γ, is allowed: its Kane energy 2|p|²/m is 1.85 eV, as a mean over polarisations (0.00 along a, 0.00 along b and 5.6 along c). That is summed over the 2 transitions within about 0.03 eV of the lowest.", "Some polarisation reaches 1 per μm at 1.34 eV, and at 1.54 eV all of them do, a spread of 0.20 eV. By axis, it is first reached at 1.54 eV along a, 1.50 eV along b and 1.34 eV along c.", "Up to 8 eV, the mean ε₂, smoothed by 0.1 eV, has peaks of 11 at 2.9 eV and 9.2 at 7.2 eV.", "Light of 589 nm lies above the direct gap, so the index there is the real part of a complex one, which we haven't tested and which can change fast with the wavelength. The mean index rises by 0.2743 from 656 to 486 nm, for an Abbe number of 9.7, which doesn't count, since the crystal absorbs at or near those wavelengths.", "Sunlight (AM1.5G) offers 35.9 mA/cm² above the band gap of 1.29 eV, of which a film 500 nm thick on a mirror, with no reflection at its front, absorbs 32.1. With only the radiative loss of a perfect absorber with that gap, a film's efficiency would be 29.4%.", "The remaining notes are on the crystal's structure and ground state.", "The crystal lies 66 meV per atom above another structure of this formula, a measured one (COD 9009929) in space group I-42d."]}, "run_times": {"this_property": ["HSE06 single point with band energies (16 atoms, 64 k-points, bands at 4 k-points): 47 s on 16 vCPUs (AMD EPYC).", "r²SCAN single point with independent-particle optics (16 atoms, 96 k-points, 48-point k-mesh for the optics, 149 bands, k·p interpolation between the k-points): 58 s on 4 vCPUs (AMD EPYC).", "r²SCAN single point with independent-particle optics (16 atoms, 96 k-points, 1 k-point for the optics, 23 empty bands): 21 s on 4 vCPUs (AMD EPYC).", "Together these used 18 vCPU-minutes."]}}